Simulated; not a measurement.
{"formula": "Ba2BiTaO6", "space_group": "C2/m", "property": "point defect", "of": {"defect": "Ba vacancy"}, "method": {"name": "r²SCAN supercell at one k-point, searched from several starting structures in PBEsol, corrected for its size, and set against HSE06's band edges", "program": "VASP 6.6.1, with our DFT code for the band edges and the permittivity, and pydefect 0.10.1 for the correction", "known_error": "This sort of defect wasn't checked systematically, but donors' levels deeper than 0.1 eV were 0.4 eV from measured ones on average, and anion vacancies' 0.6 eV; formation energies were 0.5 eV off for Schottky and Frenkel pairs, nearly all in halides, and a like calculation of neutral oxygen vacancies was 0.8 eV off."}, "notes": ["Charges from +2 to −2 were calculated, in a supercell of 60 atoms whose images lie 10.5 Å apart. There, at one mean-value k-point, away from Γ, VASP relaxed 39 defect structures with PBEsol, and then, with r²SCAN, the best at each charge that the defect held. A relaxation stops, often at its first step in the second functional, once it is predicted to gain under 4 meV more in the first or 8 meV in the second, and that gain is counted. One that runs out of steps may have up to 50 meV left. The size correction (after Kumagai and Oba) uses a static permittivity of 86 to 122 by axis.", "In such a compound of Bi and Ta, HSE06's gap may be too wide as well as too narrow, and the levels' depths err with it. The edges' error also passes into the formation energies of charged states, and of those with a shallow or localised carrier.", "The remaining notes are on the crystal's structure and ground state.", "With spin–orbit coupling a gap in r²SCAN is usually too narrow, so it needn't be nearer the real one than the gap without."], "caution": "Some of these results are doubtful; see the notes after them.", "structure": {"cell": {"a": 10.462, "b": 6.046, "c": 6.11, "beta": 125.29}, "sites": [["Ba", "4i", 0.2488, 0, 0.7442], ["Bi", "2a", 0, 0, 0], ["Ta", "2d", 0, 0.5, 0.5], ["O", "4i", 0.2712, 0, 0.2073], ["O", "8j", 0.0347, 0.2678, 0.3073]], "relaxed_in": "r²SCAN", "starting_structure": "a calculated one from the Materials Project"}, "values": {"host_band_gap_eV": 3.53, "stable_charges": null, "transition_levels": [{"charges": "-1/-2", "above_valence_band_eV": null, "below_conduction_band_eV": null}], "formation_energy_with_fermi_level_at_valence_band_top_eV": {"-1": null, "-2": 2.68}, "formation_energy_with_fermi_level_in_mid_gap_eV": -0.85, "growth_for_these_energies": {"favours_the_defect": "most", "chemical_potentials_from_elements_at_0_K_eV": {"Ba": -4.87}, "in_equilibrium_with": ["the phases into which the crystal would decompose, in its place", "solid Ba₂Bi₂O₅ from the Materials Project", "solid BaBi₂O₄ (structure by analogy)", "solid BaBiO₃ from the Materials Project"]}, "opposite_growth": {"chemical_potentials_from_elements_at_0_K_eV": {"Ba": -3.73}, "in_equilibrium_with": ["the phases into which the crystal would decompose, in its place", "elemental Bi", "solid Ba₂Bi₂O₅ from the Materials Project", "solid BaBi₂O₄ (structure by analogy)"], "adds_to_formation_energy_eV": 1.15}}, "ground_state": {"method": "r²SCAN", "program": "our DFT code", "energy_above_hull_meV_per_atom": 10, "magnetic_order": "none"}, "notes_on_the_results": {"notes": ["The perfect crystal gains by a distortion that a defect or a carrier set off in another calculation, so it is probably unstable at 0 K, and these numbers are for the undistorted form.", "Aligned by the mean electrostatic potential, HSE06's valence-band top lies 0.50 eV below r²SCAN's, and its conduction-band bottom 0.20 eV above r²SCAN's, whose gap is 2.84 eV with the supercell's settings. These values leave out spin–orbit coupling, which narrows the ground state's gap by 0.59 eV. Unless it is said below, a deep level stays put while those edges move, so its depth changes by that edge's shift.", "The level (−1/−2) isn't settled: at a charge of −1, the search for a trapped hole found only one that has at most a quarter of its orbital on any one atom, and whose depth this method can't give. Whatever that state's energy, the charges 0 and −2 cross 0.66 eV above the valence-band top and 2.87 eV below the conduction-band bottom.", "At a charge of −2, its 9 nearest O (at first 2.70 to 3.23 Å away) move by 0.1 to 0.3 Å outwards. At a charge of 0, its 9 nearest O (at first 2.70 to 3.23 Å away) move by 0.1 to 0.5 Å outwards. At a charge of +2, its 9 nearest O (at first 2.70 to 3.23 Å away) move by up to 0.6 Å outwards.", "These energies put the crystal 10 meV per atom above its competing phases of other formulas, which is within the functional's error, so it is taken as level with them, which narrows the chemical potentials' range or fixes them.", "At a charge of +2 and 0 at least one starting structure didn't settle, or rearranged the whole cell, and is left out. At a charge of 0 or above, the vacancy's holes can bond the anions around it in many ways. So further starting structures brought those anions together, or moved one towards the empty site. The most promising new structures, if any, were also relaxed in r²SCAN, and count where it finds them clearly lower. A still lower one isn't ruled out.", "These further numbers aren't settled. A state at a charge of −1 isn't counted, since a carrier might trap itself more deeply. If it is counted, then by r²SCAN's own states, at +2, +1, 0, −1 and −2, the metastable (−1/−2) lies 0.44 eV above the valence-band top. At a charge of −1 the search for a trapped hole found one that is bound by 0.10 eV, but only 23% of it lies on its leading atom. The distortion that traps the hole costs 0.95 eV, so that its light would peak at 2.48 eV.", "With the Fermi level at the conduction-band bottom, Bi on Ba's site and a distant vacancy of Bi together cost 4.8 eV less, so there this vacancy may turn into such a pair. Whether a charge more positive than −1 is stable isn't known, since that turns on an energy that this method can't give.", "These numbers aren't settled, and are only for information. The charges that came out stable are +2, 0 and −2. With the Fermi level at the valence-band top, the formation energy came out at 0.06 eV at a charge of +2, 1.44 eV at +1, 1.36 eV at 0 and 2.68 eV or less at −1. A bound isn't a run's energy, but that of the next charge with a weakly bound carrier added. Counted from the valence-band top, the runs put the level (+2/0) at 0.65 eV and the level (0/−2) at 0.66 eV.", "O₂ is taken as no richer than at 1000 K and 1 bar, and all else is at 0 K. With the Fermi level less than 2.19 eV below the conduction-band bottom its energy is below zero, so it would form until it had pushed the Fermi level back.", "The remaining notes are on the crystal's structure and ground state.", "Without spin–orbit coupling, a wide gap in r²SCAN of an oxide of Bi is typically within about 10% of the measured edge of absorption."]}, "run_times": {"this_property": ["Our DFT code, r²SCAN single point (10 atoms, 4×4×4 k-mesh): 7 s on 4 vCPUs (AMD EPYC).", "Our DFT code, HSE06 single point with band energies (10 atoms, 4×4×4 k-mesh, bands at 1 k-point): 62 s on 16 vCPUs (AMD EPYC).", "Our DFT code, r²SCAN single point with band energies (10 atoms, 5×5×5 k-mesh, bands at 4 k-points): 13 s on 4 vCPUs (AMD EPYC).", "Our DFT code, r²SCAN DFPT Γ-point phonons, permittivity and Born charges with their ground state (10 atoms, 105 k-points, further k-points of its own for the field's response): 30 s on 16 vCPUs (AMD EPYC).", "Our DFT code, r²SCAN DFPT Γ-point phonons with their ground state (10 atoms, 7×7×7 k-mesh): 33 s on 16 vCPUs (AMD EPYC).", "pydefect, finite-size charge corrections, 35 runs: 2 to 5 s each on 4 vCPUs, summing to 88 s.", "Its runs, timed or not, include those on the perfect crystal, and any on an element, but not those behind its hull of competing phases."]}}